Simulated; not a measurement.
{"formula": "LiCN", "space_group": "Pnma", "property": "elastic stiffness", "method": {"name": "r²SCAN, from the stresses under strains of about 1% with the atoms relaxed, at 0 K", "program": "dft", "known_error": "In our tests of r²SCAN on semiconductors and insulators without moments, the bulk modulus was typically 6% from the measured one (167 crystals), and the shear modulus 4%, mostly too high (57)."}, "notes": ["The constants are the independent ones, in Voigt's notation, with x along a and y in the plane of a and b.", "The first three moduli are a polycrystal's, as Hill's means of Reuss's and Voigt's bounds, and they give the sound speeds and the Debye temperature. The hydrostatic bulk modulus is a single crystal's, in the limit of zero pressure. The minimum conductivity is Cahill's estimate of what vibrations alone would carry in the same solid fully disordered, at high temperature, and isn't the crystal's.", "An elastically stable crystal can still have unstable vibrations.", "The remaining notes are on the crystal's structure and ground state.", "The gap in r²SCAN is typically 20 to 30% too narrow, by our tests."], "caution": "Some of these results are doubtful; see the notes after them.", "structure": {"cell": {"a": 8.694, "b": 3.66, "c": 6.582}, "sites": [["Li", "4c", 0.1241, 0.25, 0.024], ["C", "4c", 0.3062, 0.25, 0.2387], ["N", "4c", 0.4052, 0.25, 0.3585]], "relaxed_in": "r²SCAN", "starting_structure": "a measured one from the Crystallography Open Database"}, "values": {"bulk_modulus_GPa": 7.9, "shear_modulus_GPa": 4.4, "young_modulus_GPa": 11.1, "poisson_ratio": 0.27, "elastically_stable": true, "elastic_constants_GPa": {"C11": 19.0, "C12": 6.0, "C13": 8.8, "C22": 23.6, "C23": 6.1, "C33": 6.5, "C44": 3.1, "C55": 17.4, "C66": 2.3}, "density_g_per_cm3": 1.05, "hydrostatic_bulk_modulus_GPa": 5.8, "bulk_modulus_bounds_GPa": [5.8, 10.1], "shear_modulus_bounds_GPa": [2.3, 6.4], "universal_anisotropy_index": 9.8, "bulk_over_shear_modulus": 1.82, "young_moduli_along_x_y_z_GPa": [6.8, 17.2, 1.9], "linear_compressibilities_along_x_y_z_per_TPa": [-50.9, -2.99, 226], "longitudinal_sound_speed_km_per_s": 3.63, "transverse_sound_speed_km_per_s": 2.04, "mean_sound_speed_km_per_s": 2.27, "debye_temperature_K": 261, "minimum_lattice_thermal_conductivity_W_per_m_K": 0.64}, "measured": ["Measured: density 1.075 g/cm³ (298 K).", "Measured: density 1.025 g/cm³ (orthorhombic).", "Measured: density 1.0755 g/cm³ (orthorhombic)."], "ground_state": {"method": "r²SCAN", "program": "dft", "energy_above_hull_meV_per_atom": 308, "magnetic_order": "none"}, "notes_on_the_results": {"notes": ["The crystal is so anisotropic that its polycrystal's moduli are only a rough guide."]}, "run_times": {"this_property": ["r²SCAN relaxation in a fixed cell for the elastic constants, 6 runs (12 atoms, 96 k-points, 5 steps): 12 to 23 s each on 4 vCPUs, summing to 2.0 min.", "r²SCAN relaxation in a fixed cell for the elastic constants (12 atoms, 96 k-points, 3 steps): 5 s on 16 vCPUs (AMD EPYC).", "Together these used 9.4 vCPU-minutes."]}}